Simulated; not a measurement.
{"formula": "AlN", "space_group": "P6_3mc", "property": "an insulator's quasiparticle gap, as photoemission measures it", "method": {"name": "G₀W₀, starting from the crystal as relaxed in r²SCAN", "program": "dft", "settings": {"start": "r²SCAN"}, "as_run": ["G₀W₀ from r²SCAN, by the DFT code, on the structure that r²SCAN relaxed in the DFT code, with the screening's full dependence on frequency and without spin–orbit coupling or phonons."], "by_quantity": ["band gap, least direct gap: G₀W₀ from r²SCAN"], "in_general": "One step of many-body perturbation theory corrects a starting functional's band edges for screened exchange and correlation. Excitons, phonons and spin–orbit coupling, which usually lower absorption edges, are left out. Started from r²SCAN it averaged 0.1 eV above 24 simple solids' measured gaps, and started from HSE06 0.3, scattering by 0.2. From r²SCAN, shallow filled d levels left gaps too narrow, by 1.4 eV in CuCl and 0.5 in ZnO, probably partly because our basis is incomplete. The DFT code calculates the quasiparticle levels. Our own scripts extrapolate them in plane waves and k-points, interpolate the corrections onto the crystal's denser bands, and for heavy atoms may estimate spin–orbit coupling from its effect in r²SCAN."}, "notes": ["G₀W₀ from r²SCAN, by the DFT code, on the structure that r²SCAN relaxed in the DFT code, with the screening's full dependence on frequency and without spin–orbit coupling or phonons."], "values": {"band_gap_by_G₀W₀_from_r²SCAN_in_eV": 6.36, "least_direct_gap_by_G₀W₀_from_r²SCAN_in_eV": 6.36, "excess_of_the_least_direct_gap_over_the_band_gap_by_G₀W₀_from_r²SCAN_in_eV": 0}, "structure": {"cell": {"a": 3.107, "c": 4.978}, "sites": [["Al", "2b", "1/3", "2/3", 0], ["N", "2b", "1/3", "2/3", 0.3816]], "relaxed_in": "r²SCAN", "starting_structure": "a measured one from the Crystallography Open Database"}, "notes_on_the_results": {"notes": ["Band gap by G₀W₀: 6.36 eV, direct, at Γ.", "In r²SCAN, G₀W₀'s two edge states lie 4.88 eV apart. With bare exact exchange in place of r²SCAN's exchange and correlation they would lie 13.0 eV apart, so screening takes back 6.7 eV. The quasiparticles' weights Z are 0.80 at the top and 0.83 at the bottom.", "Convergence: 144 k-points, with the screening and the empty bands cut off at 100 eV, give an unconverged 6.12 eV. Extrapolating the mesh, from 75 and 144 points, changes that by −0.01 eV. Extrapolating the basis, by runs with harder PAW files and cutoffs of up to 600 eV on a coarser mesh, changes it by +0.26 eV. The numerical error is about ±0.06 eV, mostly from the basis."], "on_the_method": {"caveats": ["The numerical error is about ±0.06 eV, mostly from the basis."], "uncertainty_of_the_calculation": {"band gap": "0.06 eV"}}}, "run_times": {"this_calculation": ["G₀W₀@r²SCAN quasiparticle energies with their ground state, 6 runs (4 atoms): from 6 s (18 k-points, 102 bands, 100 eV screening cutoff) to 26 min (18 k-points, 1,405 bands, 600 eV screening cutoff) on 4 vCPUs (Intel Xeon), summing to 41 min.", "r²SCAN single point with band energies (4 atoms, 320 k-points, bands at 26 k-points): 3 s on 4 vCPUs (Intel Xeon).", "Together these used 2.8 vCPU-hours."]}}